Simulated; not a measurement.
{"formula": "FeNiCu", "space_group": "P4/nmm", "property": "orbital make-up of the electronic states", "method": {"name": "r²SCAN, with Löwdin's projections of the states", "program": "our DFT code", "known_error": "In our tests on 61 crystals, our DFT code and VASP agreed within 0.05 eV on a centre and 1 point on a share nine times in ten, but another choice of orbitals often changes a share by 10 to 60% of itself, and typically moves a centre by 0.1 eV, or by 0.3 for an early metal's d and 0.7 for a metal's p."}, "notes": ["Our DFT code projects the states on free atoms' orbitals, made orthogonal by Löwdin's method, and our own script averages over energy, so counts and shares are approximate.", "A shell's centre is the mean energy of the middle 80% of its filled states, over all its element's atoms, and its marks are the means around their 10% and 90% points. Its count includes its share of the bonds, so a formally empty shell has one too.", "Energies are from the Fermi level, and states are counted down to −12 eV. A shell may have gaps between its marks, so its centre is a mean and needn't be a level. Weight in a distant band can pull a mark far out, and the centre too.", "Densities of states are of both spins, and are converged to about 5%, except beside narrow peaks and in dips. Those at the Fermi level are averaged over about 0.1 eV, so beside a steep edge they take in its tail.", "The rest of the states lies in shells that aren't named, such as most elements' outer s, or in no orbital, as between the atoms. Most metals' empty p shells aren't projected on, so their neighbours' counts and shares take in part of that weight.", "The remaining notes are on the crystal's structure and ground state.", "r²SCAN puts the magnetic metals Cr, Fe and Co too low in energy beside many of their compounds, so one that has been made can seem unstable, most of all where that element is among its competing phases.", "r²SCAN can give a metal moments that are too large, or that the real one lacks, and can choose the wrong order."], "caution": "The crystal's structure or ground state is in some doubt; see the notes after the results.", "values": {"filled_shells": {"Fe 3d": {"electrons_per_atom": 6.7, "centre_eV": -2.82, "lower_mark_eV": -4.9, "upper_mark_eV": -0.8}, "Ni 3d": {"electrons_per_atom": 8.9, "centre_eV": -1.93, "lower_mark_eV": -4.0, "upper_mark_eV": -0.6}, "Cu 3d": {"electrons_per_atom": 9.8, "centre_eV": -3.03, "lower_mark_eV": -4.6, "upper_mark_eV": -1.6}}, "states_at_the_fermi_level_per_eV_per_atom": 0.77, "mean_states_per_eV_per_atom_in_ranges_from_the_fermi_level": {"−1.5 to 0 eV": 1.49, "−0.3 to 0 eV": 0.81, "0 to 0.3 eV": 0.61, "0 to 1.5 eV": 0.53}, "shares_at_the_fermi_level_percent": {"Ni 3d": 40, "Fe 3d": 34, "Cu 3d": 7, "the rest": 18}, "states_at_the_fermi_level_per_eV_per_atom_of_its_element": {"Fe 3d": 0.79, "Ni 3d": 0.92, "Cu 3d": 0.17}}, "structure": {"origin_choice": 2, "cell": {"a": 2.499, "c": 10.815}, "sites": [["Fe", "2c", 0.25, 0.25, 0.0895], ["Ni", "2c", 0.25, 0.25, 0.7478], ["Cu", "2c", 0.25, 0.25, 0.4165]], "relaxed_in": "r²SCAN", "starting_structure": "a calculated one from the Alexandria database"}, "ground_state": {"method": "r²SCAN", "program": "our DFT code", "energy_above_hull_meV_per_atom": 74, "magnetic_order": "antiferromagnetic", "kind_of_order_is_decided_in_this_method": false}, "notes_on_the_results": {"notes": ["Within 1.5 eV of the Fermi level the density of states, per eV and atom and averaged over about 0.1 eV, is highest (2.46) at −1.15 eV. Within 1.5 eV of the Fermi level it is lowest (0.40) at +0.70 eV.", "The remaining notes are on the crystal's structure and ground state.", "The magnetic order is undecided, since the lowest states are too close to rank with confidence."]}, "run_times": {"this_property": ["Our DFT code, r²SCAN single point with density of states (12 atoms, 588 k-points, 2,028-point k-mesh for the density of states, spin-polarised): 36 s on 16 vCPUs (AMD EPYC)."]}}